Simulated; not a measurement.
{"formula": "BaP4O11", "space_group": "P2_1/c", "property": "spin–orbit splittings at the band edges", "method": {"name": "r²SCAN with spin–orbit coupling", "program": "dft", "known_error": "In our tests on 11 semiconductors with no atom heavier than tellurium, r²SCAN's split-off energies were typically 5% under the measured ones (in Carrier and Wei, arXiv:cond-mat/0403409), while its gaps are usually too narrow, and its spin splittings have had only one test against measurement (Sakano et al., arXiv:1205.3005)."}, "notes": ["The bands, and so the gap, were made self-consistent with spin–orbit coupling, with no atom moved.", "The crystal has an inversion, which with time reversal keeps every level twofold, so no band's spins are split.", "Coordinates of k are in the reciprocal axes of the conventional cell.", "The remaining notes are on the crystal's structure and ground state.", "The gap in r²SCAN is typically 20 to 30% too narrow, by our tests."], "caution": "The crystal's structure or ground state is in some doubt; see the notes after the results.", "values": {"r²SCAN_gap_without_the_coupling_eV": 6.05, "r²SCAN_gap_with_the_coupling_eV": 6.05, "valence_top_at": "zone-boundary point k = (0.5, 0.5, −0.5)", "conduction_bottom_at": "Γ", "valence_spin_splitting_meV": 0, "valence_spin_splitting_coefficient_α_eV_Å": 0, "conduction_spin_splitting_meV": 0, "conduction_spin_splitting_coefficient_α_eV_Å": 0}, "structure": {"cell": {"a": 6.559, "b": 21.686, "c": 8.434, "beta": 110.11}, "sites": [["Ba", "4e", -0.0434, 0.1088, 0.352], ["P", "4e", 0.3374, 0.0648, 0.8076], ["P", "4e", 0.4169, 0.683, 0.5939], ["P", "4e", 0.4518, 0.6956, 0.9581], ["P", "4e", 0.3555, 0.0342, 0.1522], ["O", "4e", 0.1773, 0.0509, 0.642], ["O", "4e", 0.2191, 0.6582, 0.47], ["O", "4e", 0.2505, 0.6813, -0.0085], ["O", "4e", 0.1763, 0.0369, 0.2183], ["O", "4e", 0.2493, 0.0427, -0.0519], ["O", "4e", 0.3848, 0.7097, 0.7555], ["O", "4e", 0.4457, 0.5721, 0.2862], ["O", "4e", 0.3528, 0.1566, 0.4882], ["O", "4e", 0.384, 0.1362, 0.84], ["O", "4e", 0.4283, 0.5385, 0.656], ["O", "4e", 0.5331, 0.735, 0.5279]], "relaxed_in": "r²SCAN", "starting_structure": "a calculated one from the Materials Project"}, "ground_state": {"method": "r²SCAN", "program": "dft", "energy_above_hull_meV_per_atom": 14, "magnetic_order": "none"}, "notes_on_the_results": {"notes": ["Without the coupling, neither edge is a threefold level that lies clear of the other bands, so no split-off energy is given.", "The remaining notes are on the crystal's structure and ground state.", "The crystal's relaxation moved far from the starting structure.", "Another structure of this formula, one from the Materials Project in space group P2_1/c too but with its atoms arranged differently, lies 9 meV per atom below the crystal."]}, "run_times": {"this_property": ["r²SCAN+SOC single point with band energies (64 atoms, 10 k-points, with a search for the band edges over many further k-points): 1.8 min on 16 vCPUs (Intel Xeon)."]}}